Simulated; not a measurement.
{"formula": "Bi12GeO20", "space_group": "I23", "property": "relaxed structure and ground state", "method": {"name": "r²SCAN", "program": "ABINIT 10.8.3", "in_general": "The crystal is relaxed with density functional theory in ABINIT, a plane-wave PAW code, using r²SCAN, a meta-GGA functional, with spin. DFT starts from a learned potential's guess (PET-MAD or PET-OMat) where that lies near the starting structure, and from the starting structure too where the guess goes far. A few collinear magnetic orders are tried wherever a moment survives, and the relaxation keeps the starting symmetry unless such an order lowers it. All this is at 0 K, for perfectly ordered crystals, without zero-point energy, spin–orbit coupling, a Hubbard U or long-range dispersion forces. ABINIT's PAW files are the JTH set, which was made with PBE.", "caveats": ["Spin–orbit coupling, which is left out, may narrow this gap. In our tests on 266 insulators with bismuth, pooled over methods from PBE and r²SCAN to hybrids and G₀W₀, it took 0.45 eV off the gap in the median, and up to 1.7.", "With this program's PAW files, the formation energies of some oxides, nitrides and fluorides lay 0.04 to 0.07 eV per atom from another program's in tests."]}, "values": {"volume_Å3_per_atom": 16.06, "density_g_per_cm3": 9.09, "formation_energy_eV_per_atom": -1.35, "band_gap_eV": 2.94, "least_direct_gap_eV": 3.28, "magnetic_order": "none"}, "structure": {"cell": {"a": 10.196}, "sites": [["Bi", "24f", 0.0163, 0.1762, 0.6813], ["Ge", "2a", 0, 0, 0], ["O", "8c", 0.1006, 0.1006, 0.1006], ["O", "8c", 0.305, 0.305, 0.305], ["O", "24f", 0.0126, 0.3663, 0.2515]], "relaxed_in": "r²SCAN", "starting_structure": "a measured one from the Crystallography Open Database", "before_relaxation": {"space_group": "I23", "cell": {"a": 10.145}, "sites": [["Bi", "24f", 0.0157, 0.1759, 0.6816], ["Ge", "2a", 0, 0, 0], ["O", "8c", 0.0977, 0.0977, 0.0977], ["O", "8c", 0.3019, 0.3019, 0.3019], ["O", "24f", 0.0145, 0.3655, 0.2477]]}}, "measured": ["Measured at an unlisted temperature: a = 10.145 Å (Abrahams et al., Journal of Chemical Physics 47, 4034, 1967; COD 1534137). The relaxed volume is 1.5% larger. In the measured cell, the relaxed fractional coordinates put every atom within 0.06 Å of its measured place."], "notes_on_the_results": {"notes": ["Relaxed Bi₁₂GeO₂₀: space group I23, 33 atoms in the primitive cell, 16.06 Å³ per atom, 9.09 g/cm³", "Neighbours: Bi has 5 O (3 at 2.08 to 2.22 and 2 at 2.61 to 2.64 Å) [1 more O at 3.11 Å]. Ge has 4 O at 1.78 Å [GeO₄ tetrahedron]. O1 has 1 Ge at 1.78 Å and 3 Bi at 2.64 Å. O2 has 3 Bi at 2.22 Å. O3 has 3 Bi (1 at 2.08, 1 at 2.22 and 1 at 2.61 Å, the nearest two 120° apart). The shortest Bi–Bi distance is 3.61 Å and Bi–Ge 3.72 Å.", "Formation energy: −1.350 eV per atom, from rhombohedral Bi (space group R-3m), Ge (space group Fd-3m) and O₂ molecules.", "Magnetism: no moments survive from a start with parallel spins.", "Band gap (r²SCAN): 2.94 eV, indirect, from Γ to H. The least direct gap is 3.28 eV, at a point near k = (0.6, 0, 0). Spin–orbit coupling, which is left out, may narrow this gap. In our tests on 266 insulators with bismuth, pooled over methods from PBE and r²SCAN to hybrids and G₀W₀, it took 0.45 eV off the gap in the median, and up to 1.7. Here k is in the reciprocal axes of the conventional cell."]}, "run_times": {"this_calculation": ["ABINIT, r²SCAN single point (33 atoms, 2×2×2 k-mesh, spin-polarised, light settings): 11 min on 16 vCPUs (AMD EPYC).", "The learned potential PET-OMat, finite-difference Hessian to precondition DFT's relaxation, 2 runs (33 atoms): 9 to 10 s each on 4 vCPUs (AMD EPYC).", "ABINIT, r²SCAN relaxation, 2 runs (33 atoms): 26 min (2×2×2 k-mesh, 4 steps) and 41 min (32 k-points, 3 steps) on 16 vCPUs (AMD EPYC).", "ABINIT, r²SCAN single point with band energies (33 atoms, 3×3×3 k-mesh, bands at 62 k-points): 35 min on 16 vCPUs (AMD EPYC).", "Together these used 31 vCPU-hours."]}}